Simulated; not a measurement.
{"material": "amorphous B₄₂Si₂₉H₁₆N₁₃ at 2.162 g/cm³", "nominal_atomic_percent": {"B": 42.0, "H": 16.0, "N": 13.0, "Si": 29.0}, "how_its_cells_were_made": "Learned potentials (NEPs) cooled 6 melts of about 113 atoms (starting temperature 2700 to 3100 K) at 5.8 to 26 K/ps, at the stated density. Of several coolings of each, the amorphous one of lowest energy was annealed by the learned potential PET-MAD. The amorphous ones were 6 from NEP89. VASP, in r²SCAN+rVV10 without spin, then relaxed each glass's atoms at 0 K. Springs hindered gas molecules from forming while it was hot. The density is an input. So fast a quench leaves far more dangling bonds than a real film has, and the composition may really crystallise or unmix.", "cells": 6, "density": {"method": "It's an input.", "g_per_cm3": 2.16}, "pressure": {"method": "The static pressure at that density, in r²SCAN+rVV10 by our DFT code.", "known_error": "It was within 1.5 GPa of VASP's in 19 films. It depends on the quench, and isn't a prediction of a deposited film's stress.", "gpa": -0.7}, "thermal_conductivity": {"method": "Calculated by the harmonic theory of Allen and Feldman, in r²SCAN+rVV10 without spin, by our plane-wave PAW DFT code. That relaxed each cell's atoms again at its volume, to 0.003 eV/Å, and found its force constants by perturbation theory, at 500 eV and the k-point (¼, ¼, ¼). They were interpolated to 4×4×4 wavevectors, with the long-ranged forces of the Born charges. Those forces are left out in cells 1, 2, 3, 4 and 5, and the levels there are smeared by 0.05 eV. A mode's diffusivity sums its couplings to the others by the heat flux, and we gave that sum's delta function a Gaussian's standard deviation of 1.7 meV, which is four spacings of the lower half of the modes. The modes have Bose–Einstein statistics, and the structure is frozen at every temperature. Anharmonicity, the long free paths of sound waves, any electrons' heat and a film's interfaces are left out.", "known_error": "It failed its check, and can read far too low. For 17 films of silicon nitride, silicon and carbon at room temperature, it gave a median 0.7 of the measured value, and 0.4 to 1.0 for eight in ten. It told them apart no better than one constant does. Hydrogenated silicon came out at a third of the measured value, and a bulk diamond-like carbon at under a tenth. Three carbon films read 0.8 to 1.5 at room temperature, and 0.4 to 0.9 at 100 K.", "numerical_tests": "In tests on ten networks' cells, more k-points moved the value at 300 K by 1% or less, and the Born charges' forces by up to 3%. Twice the atoms raised silicon's by 11%. VASP's force constants, with our own sum, agreed within about 1% in one cell.", "cautions": ["Some of these results are doubtful; see the notes after them."], "at_300_k_w_per_m_k": 0.763, "its_standard_error_over_the_cells": 0.02, "by_cell_at_300_k_w_per_m_k": {"1": 0.777, "2": 0.773, "3": 0.809, "4": 0.714, "5": 0.712, "6": 0.791}, "thermal_diffusivity_at_300_k_mm2_per_s": 0.385, "by_temperature_w_per_m_k": {"100 K": 0.368, "150 K": 0.531, "200 K": 0.639, "250 K": 0.712, "300 K": 0.763, "400 K": 0.825, "500 K": 0.859, "600 K": 0.88}, "notes_on_the_results": {"cautions": ["In cells 1, 2, 3, 4 and 6, halving or doubling the Gaussian changes the value at 100 K by 12 to 17%.", "Cell 4: Its response to a field was very uneven, or off by over 10% by the program's estimate, so it was run again without the field."]}}, "minimum_thermal_conductivity": {"method": "Cahill and Pohl's formula, for comparison, with the speeds of sound from Voigt's averages of VASP's r²SCAN+rVV10 elastic constants. For those a learned potential proposed how the ions follow a strain.", "known_error": "For 17 films, the value at 300 K was a median 0.75 of the measured one, and 0.55 to 1.5 for eight in ten. It told them apart no better than one constant does.", "longitudinal_and_transverse_speeds_km_per_s": [8.79, 5.2], "at_300_k_w_per_m_k": 1.5, "at_high_temperature_w_per_m_k": 2.1}, "thermodynamics": {"method": "Our harmonic sums over the same r²SCAN+rVV10 modes of our DFT code, at constant volume.", "known_error": "They weren't checked against measurements. They leave out anharmonicity, expansion, the glass transition and the configurational entropy.", "heat_capacity_j_per_g_k": {"100 K": 0.244, "150 K": 0.437, "200 K": 0.62, "250 K": 0.781, "300 K": 0.917, "400 K": 1.12, "500 K": 1.26, "600 K": 1.35}, "vibrational_entropy_at_300_k_j_per_k_and_mole_of_atoms": 10.6, "zero_point_energy_mev_per_atom": 126.0}, "vibrations": {"method": "Our sums over the same harmonic r²SCAN+rVV10 modes and Allen–Feldman diffusivities of our DFT code, with the cells pooled. A participation ratio is 1 where all atoms share a mode's energy equally.", "known_error": "They weren't checked against measurements. In four cells of various glasses, VASP's wavenumbers agreed within about 5 cm⁻¹ (root mean square). So small a cell describes the lowest band poorly, and overstates a localised mode's participation ratio.", "columns": ["per cent of the modes", "their mean diffusivity in mm²/s", "per cent of the conductivity at 300 K", "their mean participation ratio at Γ", "per cent of the infrared intensity at Γ, by the Born charges of cell 6"], "by_wavenumber_per_cm": {"0 to 200": [10.5, 0.861, 42.2, 0.29, 1.6], "200 to 400": [21.4, 0.468, 41.1, 0.34, 6.3], "400 to 600": [19.9, 0.196, 12.5, 0.28, 10.5], "600 to 800": [18.1, 0.084, 3.2, 0.2, 18.0], "800 to 1000": [16.2, 0.044, 0.9, 0.14, 21.6], "1000 to 1200": [6.1, 0.022, 0.1, 0.07, 16.7], "1200 to 1400": [2.2, 0.022, 0.0, 0.04, 5.8], "1400 to 1600": [0.2, 0.005, 0.0, 0.02, 4.0], "1600 to 1800": [0.1, 0.005, 0.0, 0.02, 6.0], "1800 to 2000": [0.4, 0.002, 0.0, 0.01, 4.6], "2000 to 2200": [1.1, 0.004, 0.0, 0.01, 1.7], "2200 to 2400": [0.7, 0.001, 0.0, 0.01, 1.8], "2400 to 2600": [1.5, 0.001, 0.0, 0.01, 1.1], "2600 to 2800": [1.4, 0.001, 0.0, 0.01, 0.2], "3400 to 3600": [0.2, 0.0, 0.0, 0.01, 0.1]}}, "run_times": ["r²SCAN+rVV10 relaxation, perturbation theory and Allen–Feldman sums in our DFT code, 5 runs (112 to 113 atoms): 559 to 638 s each on 16 vCPUs (AMD EPYC).", "r²SCAN+rVV10 relaxation, perturbation theory with a field and Allen–Feldman sums in our DFT code, 2 runs (112 to 113 atoms): 651 to 789 s each on 16 vCPUs (AMD EPYC)."]}